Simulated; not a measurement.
{"formula": "Sc2AgAl", "space_group": "Fm-3m", "property": "Bader charges", "method": {"name": "r²SCAN, with Bader's analysis of the density", "program": "our DFT code", "known_error": "In our tests on over 100 crystals, our DFT code's and VASP's mean charges of an element differed by 0.01 e in the median, and by about 0.3 e at most, in perchlorates, where our DFT code's match a calculation with all the electrons."}, "notes": ["A Bader charge is not an oxidation state: in a salt it's usually smaller, and in an alloy it also counts how the atoms share the space.", "Our own script averages the atoms' charges, and gives any maximum of the density on a bond between two like atoms of a non-metal or metalloid to those atoms.", "Electrons between the atoms, as in an electride, count as an atom's unless the density has a maximum there."], "structure": {"cell": {"a": 6.835}, "sites": [["Sc", "8c", 0.25, 0.25, 0.25], ["Ag", "4a", 0, 0, 0], ["Al", "4b", 0.5, 0.5, 0.5]], "relaxed_in": "r²SCAN", "starting_structure": "a calculated one from the Alexandria database"}, "values": {"mean_charges_e": {"Sc": 1.46, "Ag": -1.48, "Al": -1.45}, "mean_basin_volumes_Å3": {"Sc": 12.4, "Ag": 27.1, "Al": 27.9}}, "ground_state": {"method": "r²SCAN", "program": "our DFT code", "energy_above_hull_meV_per_atom": 7, "magnetic_order": "none"}, "run_times": {"this_property": ["Our DFT code, r²SCAN single point with Bader charges (4 atoms, 14×14×14 k-mesh): 7 s on 4 vCPUs (AMD EPYC)."]}}